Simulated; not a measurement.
{"formula": "ScB2", "space_group": "P6/mmm", "property": "shifts of the vibrations at Γ with pressure", "method": {"name": "harmonic modes at Γ, from force constants by perturbation theory in r²SCAN, in cells with 2% less and more volume, with the shape and atoms relaxed", "program": "The DFT code, with our own scripts for the modes and their slopes", "known_error": "In our only test on a metal, Sb, the slope was nearly twice the measured one, while in 14 insulators without moments, half of 62 measured slopes, all under 10 cm⁻¹ per GPa, were met within 0.4."}, "notes": ["A Grüneisen parameter is −d ln ν/d ln V, and a slope is that times the frequency over the bulk modulus, both at zero pressure and 0 K.", "In our tests, two codes' Grüneisen parameters differed by up to 0.15 for lines above 170 cm⁻¹, and mostly by up to 0.4 for those from 90 to 150, and none under 90 was compared.", "The k-points can move a metal's low modes far: in our tests a denser mesh raised one by half in one metal, and made a large imaginary one real in another."], "caution": "Some of these results are doubtful; see the notes after them.", "values": {"highest_mode_slope_cm-1_per_GPa": 5.9, "highest_mode_gruneisen_parameter": 1.52, "least_gruneisen_parameter_of_modes_from_50_cm-1": 0.87, "modes": [{"frequency_cm-1": 419, "symmetry": "E1u", "allowed_in": "infrared", "gruneisen_parameter": 1.42, "slope_cm-1_per_GPa": 3.0, "kinetic_energy_and_motion": "B 68%, Sc 32%"}, {"frequency_cm-1": 423, "symmetry": "A2u", "allowed_in": "infrared", "gruneisen_parameter": 1.97, "slope_cm-1_per_GPa": 4.3, "kinetic_energy_and_motion": "B 68%, Sc 32%"}, {"frequency_cm-1": 620, "symmetry": "B1g", "allowed_in": "neither Raman nor infrared", "gruneisen_parameter": 0.87, "slope_cm-1_per_GPa": 2.8, "kinetic_energy_and_motion": "B 100%"}, {"frequency_cm-1": 759, "symmetry": "E2g", "allowed_in": "Raman", "gruneisen_parameter": 1.52, "slope_cm-1_per_GPa": 5.9, "kinetic_energy_and_motion": "B 100%; stretches B–B"}], "bulk_modulus_GPa": 195, "percent_change_of_axes_for_1_percent_of_volume": {"a": 0.3, "c": 0.39}}, "measured": ["Measured: bulk modulus 196 GPa (powder, high-pressure X-ray diffraction)."], "structure": {"cell": {"a": 3.142, "c": 3.526}, "sites": [["Sc", "1a", 0, 0, 0], ["B", "2d", "1/3", "2/3", 0.5]], "relaxed_in": "r²SCAN", "starting_structure": "a measured one from the Crystallography Open Database"}, "ground_state": {"method": "r²SCAN", "program": "dft", "energy_above_hull_meV_per_atom": 0, "magnetic_order": "none"}, "notes_on_the_results": {"notes": ["If it's really a metal, free electrons largely hide the infrared lines.", "A separate calculation of its harmonic spectrum, by frozen waves, found no imaginary mode at its own wavevectors."]}, "run_times": {"this_property": ["r²SCAN relaxation in a fixed cell, 5 runs (3 atoms, 8,379 k-points, 1 step): 10 to 12 s each on 4 vCPUs (Intel Xeon), summing to 54 s.", "r²SCAN DFPT Γ-point phonons with their ground state, 3 runs (3 atoms, 8,379 k-points): 27 to 71 s each on 16 vCPUs, summing to 2.5 min.", "Together these used 43 vCPU-minutes."]}}